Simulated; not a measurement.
{"step": "SiH2Cl2* → SiH2Cl* + Cl*", "covered_by": "PF3*, 7 in the cell, or 4.4 a nm²", "face": "MnP-type RhSi(011)", "about": "Part of a network of reactions for the thermal atomic layer deposition of RhSi on itself. The slab was cut from the crystal at rev-vdW-DF2's lattice (a = 5.570, b = 3.107, c = 6.393 Å), and is 7.0 Å thick, with its lowest 50% of atoms held and Si outermost. In rev-vdW-DF2 it had the lowest surface energy of 38 endings of 9 low-index faces that aren't polar, each in its smallest cell, at chemical potentials midway between those of the film's equilibria with its two neighbouring solids. In rev-vdW-DF2's tests of this slab with Cl, CO and an adatom, a finer k-mesh than the energies' moved an energy of adsorption by up to 0.02 eV (1.2%), and more held layers by 0.05 eV (3.8%), where the percentages are of those energies' mean size. The film is taken to be this form of the crystal, though it may grow in another, or be amorphous.", "method": "Plane-wave PAW DFT in our DFT code. rev-vdW-DF2 made the structures and vibrations, from starts that learned potentials proposed, and r²SCAN+rVV10, optB88-vdW and RPBE are single points on those structures. optB88-vdW is close kin to rev-vdW-DF2, so their agreement shows little. RPBE has no dispersion, so it binds large fragments too weakly, to the slab and to each other. A star marks what is adsorbed. Energies are electronic, with no zero-point energy unless they say so. PET-MAD ran with D3 dispersion. The slab is Rh48Si48, with its lowest 48 atoms held, in a cell of 1.58 nm² by 25 Å, with a dipole correction. Its k-mesh is 2×2 shifted for structures and 2×2 shifted for energies, which are extrapolated from a Gaussian smearing of 0.2 eV. Each energy had a search for lower electronic states. rev-vdW-DF2's also tested for a magnet, and the other methods have spin only where it found one. In a bond or a structure the slab's atoms are marked (s) and the layer's (l), and z is from the slab's highest atom under the layer alone. Atoms count as bonded within 1.22 times the sum of their covalent radii plus 0.1 Å, and hollows of different stacking aren't told apart. Wavenumbers are with the slab held still, so by the reduced mass the stretch of a bond to one of its atoms is too low, by up to about half where that atom is much the lighter. The layer is held still too, so the stretch of a heavy atom's bond to one of its light atoms can be several times too low. The layer's copies are spectators, and whatever the equation names is added to them. Every structure has that same count, which stay whole on the slab but are arranged anew, and its energy is taken against the layer alone, as its own search arranged it, which needn't be the lowest way. What is added can squeeze the spectators into the rest of a small cell, which can cost more than on a wide face at this coverage. Only a metal atom that is added, bare or in a complex, may bond to spectators, and not if one of its ligands is their like. Any other bond to one counts as another species, and so as another step. Whether such a layer would form, or last at a process's temperature, isn't tested here. Each reactant and product is at its lowest found, in a cell of its own with the whole layer. But SiH2Cl2* was sought by landing the free molecule, so a lower form may lie behind a barrier. A path may pass through such a form, and the values still count from the given one.", "the_layer_alone_in_rev-vdW-DF2": {"copies_by_their_bonds": {"P to 1 Rh": 7}}, "search": "The learned potential PET-MAD began 18 scans and 40 guesses with the bonds half made, tried tops in 80 further arrangements of the spectators, and refined the lowest. DFT tried 1 of its lowest paths, and a lower one may exist. Moves between sites, of the spectators too, are taken to be faster than the step.", "known_errors": ["Against 15 barriers of small molecules on Ru, Rh, Ir and NiAl, derived from measurements (three are those of functionals that match molecular beams, one of them RPBE), the mean absolute error was 0.41 eV (46% of the mean size) in rev-vdW-DF2, 0.50 (55%) in r²SCAN+rVV10, 0.35 (39%) in optB88-vdW and 0.16 (18%) in RPBE. On average rev-vdW-DF2 put the 7 from the gas 0.56 eV (77%) too low, the 5 splittings on the surface 0.29 eV (31%) too low and the 3 recombinations 0.28 eV (22%) too high. In rev-vdW-DF2, 29 differences between them of over 0.2 eV (0.87 on average) were 58% off, and 86% had the right sign. So rev-vdW-DF2 missed our pass mark (0.2 eV and 25%, with differences under 50% off and 85% right in sign). RPBE met it. Trends between faces are barely tested. No measured case had a halogen, a precursor or a large ligand, or was on Mo or a silicide.", "That check is of clean faces. Among spectators only two values were checked, water's binding among O on Ru and CO's barrier to burning among O on Rh (with 0.44 of a layer, against the measured 0.5), and the mean absolute error was 0.18 eV (20% of the mean size) in rev-vdW-DF2, 0.33 (37%) in r²SCAN+rVV10, 0.18 (21%) in optB88-vdW and 0.27 (30%) in RPBE. These are too few for a pass.", "A lower arrangement may exist. A fragment that is no step's reactant has seldom had such a start.", "Of 161 random states and tops on covered faces, a search twice as long from another seed found one lower by over 0.1 eV for 29 (18%), by 1.12 eV at most, and only a higher one for 25. It found one for 1 of the 2 that had none.", "In 14 random cases with no spin in the narrower cells, VASP's r²SCAN+rVV10 gave the saddles' heights over their two ends within 0.008 eV of this program's on average (1.0% of their mean size), and 0.04 eV at worst."], "outcome": "The top is a saddle that was converged on DFT's forces, with a negative curvature along its mode. DFT relaxations from its two sides gave the structures before and after it. Those could stop at 0.05 eV/Å, so either may be a shelf and no true minimum.", "top_above_the_reactants_eV": {"covered": {"rev-vdW-DF2": 1.44, "r²SCAN+rVV10": 1.37, "optB88-vdW": 1.48, "RPBE": 2.56, "range": "1.19 eV, 69% of their mean size (0.11 eV without RPBE)"}}, "top_above_the_free_molecule_eV": {"covered": {"rev-vdW-DF2": 1.13, "r²SCAN+rVV10": 1.02, "optB88-vdW": 1.02, "RPBE": 2.71, "range": "1.69 eV, 115% of their mean size (0.11 eV without RPBE)", "signs": "agree"}}, "top_above_the_products_eV": {"covered": {"rev-vdW-DF2": 1.87, "r²SCAN+rVV10": 2.05, "optB88-vdW": 1.82, "RPBE": 1.65, "range": "0.40 eV, 22% of their mean size (0.23 eV without RPBE)"}}, "reaction_energy_eV": {"covered": {"rev-vdW-DF2": -0.43, "r²SCAN+rVV10": -0.68, "optB88-vdW": -0.34, "RPBE": 0.91, "range": "1.59 eV, 269% of their mean size (0.34 eV without RPBE)", "signs": "differ, but only by RPBE's"}, "clean": {"rev-vdW-DF2": -1.46, "r²SCAN+rVV10": -1.58, "optB88-vdW": -1.33, "RPBE": -1.24}}, "rates": {"about": "By transition-state theory, at kT/h over the highest in free energy of the top and the two sides, with no tunnelling, diffusion or count of equivalent paths. Where two fragments meet, a constant is per site, and is to be multiplied by both coverages. The adsorbate's atoms vibrate harmonically on a rigid slab, with imaginary modes and those under 50 cm⁻¹ raised to that, which understates the entropy of what is loosely bound. They leave out the layer's own vibrations and the entropy of its arrangements.", "°C": [200, 300, 400], "forward": {"rev-vdW-DF2_zero_point_change_to_the_top_eV": -0.02, "rev-vdW-DF2_prefactor_over_the_top_at_300_°C_per_s": "1.6e+11", "log10_rate_constant_per_s": {"rev-vdW-DF2": [-4.0, -1.3, 0.5], "r²SCAN+rVV10": [-3.2, -0.7, 1.1], "optB88-vdW": [-4.4, -1.7, 0.2], "RPBE": [-16.0, -11.2, -7.9], "range": [12.8, 10.5, 9.0], "range_without_RPBE": [1.2, 1.0, 0.9]}}, "backward": {"rev-vdW-DF2_zero_point_change_to_the_top_eV": -0.01, "rev-vdW-DF2_prefactor_over_the_top_at_300_°C_per_s": "1.1e+13", "log10_rate_constant_per_s": {"rev-vdW-DF2": [-6.8, -3.3, -0.8], "r²SCAN+rVV10": [-8.6, -4.8, -2.1], "optB88-vdW": [-6.2, -2.8, -0.4], "RPBE": [-4.4, -1.3, 0.8], "range": [4.2, 3.5, 2.9], "range_without_RPBE": [2.4, 2.0, 1.7]}}, "from_the_gas": {"about": "Of an ideal gas that is trapped at every collision, and then either leaves or takes this step, on 15 sites a nm². It assumes a free way to where the path begins, which may be a ready hole in the layer, so the real chance may be orders of magnitude lower.", "collisions_per_site_and_s_at_10_Pa": [8000.0, 7300.0, 6700.0], "log10_chance_per_collision_if_the_way_in_is_free": {"rev-vdW-DF2": [-17.0, -14.7, -13.1], "r²SCAN+rVV10": [-15.9, -13.8, -12.3], "optB88-vdW": [-15.9, -13.8, -12.3], "RPBE": [-33.9, -28.7, -25.0], "range": [18.0, 14.9, 12.7], "range_without_RPBE": [1.1, 0.9, 0.8]}}}, "in_rev-vdW-DF2": {"apart": {"SiH2Cl2*": "it lies clear of the slab", "Cl*": "Cl to 1 Si", "SiH2Cl*": "Si to 1 Rh; Cl to 1 Si"}, "along_the_path": {"before": {"eV_against_the_top_on_the_structures_mesh": -1.4, "parting_Cl1–Si2_Å": 2.07, "bonded": "it lies clear of the slab"}, "top": {"eV_against_the_top_on_the_structures_mesh": 0.0, "parting_Cl1–Si2_Å": 2.59, "bonded": "Cl to 1 Rh; Si to 1 Si"}, "after": {"eV_against_the_top_on_the_structures_mesh": -0.55, "parting_Cl1–Si2_Å": 3.86, "bonded": "Cl to 2 Rh; Si to 1 Si"}}, "at_the_top": {"bonds_to_the_slab_Å": {"Cl1–Rh(s)": [2.43], "Si2–Si(s)": [2.59]}, "own_bonds_Å": {"Cl1–Si2": 2.59, "Si2–H3": 1.49, "Si2–H4": 1.48, "Si2–Cl5": 2.12}, "bader_charge_e": -0.27, "bader_charges_e": {"Cl1": -0.5, "Si2": 2.17, "H3": -0.61, "H4": -0.61, "Cl5": -0.72}, "work_function_eV": {"the_layer_alone": 5.37, "with_it": 5.71}, "wavenumbers_cm-1": "85i 65 87 111 146 155 173 271 389 443 758 817 903 2187 2267", "to_the_nearest_spectators_Å": ["H4–F(l) 2.27", "Si2–F(l) 2.95", "Si2–F(l) 3.20"], "structure_Å": "Cl1 0.00 0.00 1.61; Si2 -2.16 0.37 2.99; H3 -3.38 -0.32 3.50; H4 -2.13 1.82 3.23; Cl5 -0.88 -0.36 4.52; Rh(s) -0.69 0.69 -0.61; Si(s) -2.82 0.46 0.48; F(l) -1.21 3.83 2.69; F(l) -2.02 -2.53 2.46; F(l) -5.33 0.65 2.69"}}, "notes": ["The clean face's top is no saddle.", "Where a top lies below the reactants or the products, the barrier is only the rise to the higher of those.", "In RPBE the reactant lies above the free molecule at this structure, so barriers and rates from that state mean little there."], "doubts": ["Some of these results are doubtful; see the notes after them."], "notes_on_the_results": {"doubts": ["In rev-vdW-DF2 2 of 5 starts of SiH2Cl2* on the clean face didn't stay as they were. The lowest of those became SiHCl* + Cl* + H*, 1.36 eV below the given state, which may be short-lived.", "In rev-vdW-DF2 1 of 5 starts of SiH2Cl* on the clean face didn't stay as they were. The lowest of those became SiH2* + Cl*, 0.11 eV below the given state, which may be short-lived."]}, "run_times": ["a search for a fragment's layers with the learned potential PET-MAD (144 atoms): 4,945 s on 16 vCPUs (AMD EPYC).", "anneals by molecular dynamics, and relaxations with a learned potential, and not DFT (124 atoms): 67 s on one shared H100.", "relaxations with a learned potential, and not DFT (124 atoms): 1 s on one shared H100.", "rev-vdW-DF2 relaxation of a slab in our DFT code, 5 runs (124 atoms): 134 to 338 s each on 16 vCPUs (AMD EPYC, Intel Xeon).", "rev-vdW-DF2 single point on a slab in our DFT code, with a search for lower electronic states, 3 runs (124 to 129 atoms): 97 to 423 s each on 16 vCPUs (AMD EPYC, Intel Xeon).", "a search for a fragment's poses with the learned potential PET-MAD (101 atoms): 708 s on 16 vCPUs (AMD EPYC).", "a search for a step's saddles with the learned potential PET-MAD, 2 runs (101 to 129 atoms): 2,742 to 3,373 s each on 16 vCPUs (Intel Xeon).", "a search for a fragment's poses among spectators with the learned potential PET-MAD (129 atoms): 436 s on 16 vCPUs (AMD EPYC).", "rev-vdW-DF2 search for a saddle and its ends in our DFT code, with the learned potential PET-MAD choosing the steps (129 atoms): 589 s on 16 vCPUs (AMD EPYC).", "r²SCAN+rVV10 single point on a slab in our DFT code, with a search for lower electronic states, 2 runs (124 to 129 atoms): 180 to 323 s each on 16 vCPUs (AMD EPYC, Intel Xeon).", "optB88-vdW single point on a slab in our DFT code, with a search for lower electronic states, 2 runs (124 to 129 atoms): 60 to 72 s each on 16 vCPUs (AMD EPYC, Intel Xeon).", "RPBE single point on a slab in our DFT code, with a search for lower electronic states, 2 runs (124 to 129 atoms): 39 to 77 s each on 16 vCPUs (AMD EPYC, Intel Xeon).", "rev-vdW-DF2 force constants of an adsorbate by finite differences in our DFT code (129 atoms): 1,164 s on 16 vCPUs (Intel Xeon)."]}